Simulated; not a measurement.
{"material": "Fm-3m NbN(100) on Pm-3m PrHg(100)", "family": "joints between two conductors", "design": {"substrate": "PrHg", "film": "NbN", "fit": 1}, "method": "One abrupt interface between two stoichiometric slabs in vacuum, at 0 K, with the film strained to the substrate. Indices are on the axes of each space group's standard setting. Each crystal was relaxed beforehand in r²SCAN+rVV10 in VASP. The learned potential PET-MAD ranked its faces and endings, and with D3 chose the arrangement, and but for magnetic metals and some other magnets set the film's thinning and inner displacements and each slab's far face, which DFT holds as they are. r²SCAN+rVV10 in our DFT code (PAW, 480 eV, dipole correction) relaxed up to 6 Å on each side of the interface, and the same atoms of each slab alone, for up to three pairs of endings. The values are those of the pair with the highest work of separation less the cost of its two cuts, which is the potential's less what the bare slabs gain in DFT.", "check_against_measurements": {"summary": "The works were compared with published values for 30 pairs. The 6 pairs of solid elements, whose values rest on estimated surface energies, were 0.27 J/m² off (root mean square), but the 24 of a metal on a carbide, nitride or boride, mostly measured as liquid drops and then raised by 28% (the median by which the solid metals' calculated surface energies exceed their liquids' measured surface tensions), were 1.3 J/m² too high on average, and their differences hardly beat predicting none (1.15 against 1.26 J/m²). The work functions of 41 faces, nearly all of elements, were 0.31 eV off, and 0.11 eV too low on average. Works between other compounds, and the distance, are unchecked. About a fifth of the library was added after this comparison: most of its magnets, ordered alloys and semimetals, every crystal of over 24 atoms, and those with Pr, Nd or a noble gas.", "properties": {"work of separation": {"bar": "missed, with an error in a change of 1.18 J/m², against a bar of 0.45 and 1.44 for predicting no change", "least_change_taken_as_resolved": "1.45 J/m²"}, "contact potential": {"bar": "missed, with an error in a change of 0.41 eV, against a bar of 0.30 and 0.82 for predicting no change", "least_change_taken_as_resolved": "0.45 eV"}}}, "warnings": ["The 4f electrons of Pr are held in the core, as for a trivalent atom, by pslibrary's PAW files with an added f projector that was set by agreement with VASP.", "Nothing tests how far the two crystals would react in time, or whether this interface could be grown. Other faces, endings or oxygen contents can give very different values."], "substrate": {"formula": "PrHg", "space_group": "Pm-3m", "lattice_lengths_A": [3.825, 3.825, 3.825], "face": "(100)", "cells_in_the_ending": 1, "outer_planes_before_relaxing": "Pr, Hg at 1.9 Å", "on_the_relaxed_bare_face": "each element's outermost atom lies at a depth of 0.0 Å for Pr and 1.6 Å for Hg", "bare_work_function_eV": 3.15}, "film": {"formula": "NbN", "space_group": "Fm-3m", "lattice_lengths_A": [4.404, 4.404, 4.404], "face": "(100)", "cells_in_the_ending": 1, "outer_planes_before_relaxing": "NbN, NbN at 2.2 Å", "on_the_relaxed_bare_face": "each element's outermost atom lies at a depth of 0.0 Å for N and 0.4 Å for Nb", "note": "The lattice lengths are the unstrained crystal's, and the bare levels the strained film's.", "bare_work_function_eV": 3.32}, "fit": "8 cells of NbN(100) on 5 of PrHg(100), with [010] along [012], in 73.2 Å² and 136 atoms; the film is strained by −2.9% and −2.9% in the plane and +1.3% along its normal", "values": {"work_of_separation_J_per_m2": 1.99, "shortest_distance_across_A": 2.48, "contact_potential_eV": 0.18}, "standard_errors": {}, "definitions": {"work_of_separation_J_per_m2": "The energy to part the interface into two relaxed slabs, with the film still strained.", "shortest_distance_across_A": "The shortest distance between an atom of the substrate and one of the film.", "contact_potential_eV": "The film's work function less the substrate's, on the bare faces that join."}, "search": ["the learned potential PET-MAD, with D3's dispersion, relaxed 32 placings of 2 pairs of endings, and has a work of separation of 1.86 J/m² for this one", "PrHg ends, before relaxing and in one cell of its face, in Pr, Hg at 1.9 Å", "NbN ends, before relaxing and in one cell of its face, in NbN, NbN at 2.2 Å", "the potential has no spin, and was given La in place of Pr"], "other_endings": ["in the same DFT with PrHg ending in Hg, Pr at 1.9 Å, which ranks 0.82 J/m² behind: contact potential −0.88 eV and work of separation 1.24 J/m², with a bare work function of 4.20 eV for PrHg and N–Hg nearest across (its joined cell's furthest atom, of Pr, moved 1.22 Å; less sure, for a rearranged joined cell and an unsettled relaxation)"], "bonding": "shortest distance across 2.48 Å (N–Pr, the film's atom first); contacts within 1.17 times their covalent radii and 0.7 Å of both atoms' shortest: N–Pr 9.6 per nm² at 2.48–2.89 Å, Nb–Pr 6.8 per nm² at 3.11–3.25 Å", "structure": {"cell_A": [[3.825, 7.65, 0.0], [-7.65, 3.825, 0.0], [0.0, 0.0, 40.96]], "symbols": "Hg Pr Hg Pr Hg Pr Hg Pr Hg Pr Hg Pr Hg Pr Hg Pr Hg Pr Hg Pr Hg Pr Hg Pr Hg Pr Hg Pr Hg Pr Hg Pr Hg Pr Hg Pr Hg Pr Hg Pr Nb N Nb N Nb N Nb N Nb N Nb N Nb N Nb N Nb N Nb N Nb N Nb N Nb N Nb N Nb N Nb N Nb N Nb N Nb N Nb N Nb N Nb N Nb N Nb N Nb N Nb N Nb N Nb N Nb N Nb N Nb N Nb N Nb N Nb N Nb N Nb N Nb N Nb N Nb N Nb N Nb N Nb N Nb N Nb N Nb N Nb N Nb N Nb N", "substrate_atoms": 40, "positions_from_the_learned_potential_A": [[-1.9, 5.73, 6.59], [-3.82, 3.82, 8.4], [-1.9, 5.74, 10.38], [-3.83, 3.83, 12.39], [-1.91, 5.74, 14.3], [-3.91, 3.79, 16.3], [-1.96, 5.5, 18.3], [-4.05, 3.5, 20.4], [-1.9, 9.55, 6.59], [-3.82, 7.64, 8.4], [-1.9, 9.57, 10.38], [-3.83, 7.65, 12.39], [-1.91, 9.56, 14.3], [-3.81, 7.56, 16.3], [-2.18, 9.65, 18.31], [-3.54, 7.4, 20.36], [-5.73, 5.73, 6.59], [-3.82, 11.47, 8.4], [-5.73, 5.74, 10.38], [0.0, 0.0, 12.39], [-5.74, 5.74, 14.3], [-0.03, 0.08, 16.27], [-5.82, 5.68, 18.48], [3.34, 7.77, 20.39], [1.92, 5.73, 6.59], [0.01, 3.82, 8.4], [1.92, 5.74, 10.38], [0.0, 3.83, 12.39], [1.91, 5.74, 14.3], [0.05, 3.84, 16.28], [2.08, 5.73, 18.2], [0.3, 4.23, 20.36], [-1.9, 1.9, 6.59], [0.01, 7.64, 8.4], [-1.9, 1.92, 10.38], [0.0, 7.65, 12.39], [-1.91, 1.91, 14.3], [-0.01, 7.66, 16.35], [-1.87, 2.14, 18.32], [-0.14, 7.7, 20.28], [-2.08, 3.87, 34.07], [-3.99, 4.83, 34.37], [-4.0, 4.84, 32.13], [-2.09, 3.88, 31.9], [-2.09, 3.88, 29.73], [-4.0, 4.84, 29.73], [-3.93, 4.79, 27.62], [-2.02, 3.83, 27.34], [-2.05, 3.85, 25.06], [-3.96, 4.8, 25.37], [-3.99, 4.91, 23.15], [-2.1, 3.85, 22.7], [-0.17, 7.7, 34.07], [-2.08, 8.66, 34.37], [-2.09, 8.66, 32.13], [-0.18, 7.71, 31.9], [-0.18, 7.71, 29.73], [-2.09, 8.67, 29.73], [-2.02, 8.62, 27.61], [-0.11, 7.66, 27.35], [-0.13, 7.67, 25.06], [-2.04, 8.62, 25.34], [-2.07, 8.73, 23.06], [-0.17, 7.68, 22.81], [-1.12, 1.01, 34.07], [-3.04, 1.96, 34.37], [-3.05, 1.97, 32.13], [-1.14, 1.01, 31.9], [-1.14, 1.02, 29.73], [-3.05, 1.97, 29.73], [-3.13, 1.99, 27.61], [-1.22, 1.03, 27.36], [-1.19, 1.01, 25.08], [-3.11, 1.98, 25.35], [-2.97, 1.93, 23.07], [-1.08, 0.92, 22.81], [-5.91, 5.79, 34.07], [-0.17, 2.92, 34.37], [-0.18, 2.92, 32.13], [-5.92, 5.79, 31.9], [-5.92, 5.8, 29.73], [-0.18, 2.93, 29.73], [-0.12, 2.88, 27.62], [-5.85, 5.75, 27.39], [-5.88, 5.76, 25.15], [-0.14, 2.89, 25.36], [-0.19, 2.81, 23.15], [-5.91, 5.79, 22.82], [0.79, 4.83, 34.07], [-1.12, 5.79, 34.37], [-1.14, 5.79, 32.13], [0.78, 4.84, 31.9], [0.78, 4.84, 29.73], [-1.14, 5.8, 29.73], [-1.22, 5.82, 27.61], [0.69, 4.86, 27.35], [0.71, 4.85, 25.07], [-1.19, 5.82, 25.33], [-1.21, 5.76, 23.04], [0.71, 4.77, 22.8], [-3.99, 9.61, 34.07], [1.74, 6.74, 34.37], [1.73, 6.75, 32.13], [-4.0, 9.62, 31.9], [-4.0, 9.62, 29.73], [1.73, 6.75, 29.73], [1.8, 6.7, 27.61], [-3.94, 9.57, 27.34], [-3.96, 9.59, 25.06], [1.77, 6.71, 25.34], [1.74, 6.66, 23.06], [-3.98, 9.62, 22.69], [-4.95, 2.92, 34.07], [-6.86, 3.88, 34.37], [-6.87, 3.88, 32.13], [-4.96, 2.92, 31.9], [-4.96, 2.93, 29.73], [-6.87, 3.88, 29.73], [-6.96, 3.9, 27.62], [-5.04, 2.95, 27.37], [-5.0, 2.94, 25.1], [-6.94, 3.89, 25.37], [-6.77, 3.87, 23.15], [-4.88, 2.96, 22.82], [-3.04, 6.74, 34.07], [-4.95, 7.7, 34.37], [-4.96, 7.71, 32.13], [-3.05, 6.75, 31.9], [-3.05, 6.75, 29.73], [-4.96, 7.71, 29.73], [-5.05, 7.74, 27.61], [-3.13, 6.78, 27.36], [-3.1, 6.78, 25.08], [-5.02, 7.73, 25.37], [-5.03, 7.7, 23.14], [-3.08, 6.81, 22.81]], "relaxed_positions_A": [[-1.9, 5.73, 6.59], [-3.82, 3.82, 8.4], [-1.9, 5.74, 10.38], [-3.83, 3.83, 12.39], [-1.91, 5.74, 14.3], [-3.89, 3.81, 16.15], [-1.96, 5.5, 18.04], [-3.89, 3.54, 20.0], [-1.9, 9.55, 6.59], [-3.82, 7.64, 8.4], [-1.9, 9.57, 10.38], [-3.83, 7.65, 12.39], [-1.91, 9.56, 14.3], [-3.79, 7.56, 16.21], [-2.18, 9.71, 18.11], [-3.63, 7.36, 19.97], [-5.73, 5.73, 6.59], [-3.82, 11.47, 8.4], [-5.73, 5.74, 10.38], [0.0, 0.0, 12.39], [-5.74, 5.74, 14.3], [-0.01, 0.05, 16.08], [-5.86, 5.56, 18.32], [3.36, 7.73, 20.0], [1.92, 5.73, 6.59], [0.01, 3.82, 8.4], [1.92, 5.74, 10.38], [0.0, 3.83, 12.39], [1.91, 5.74, 14.3], [0.08, 3.84, 16.16], [2.08, 5.71, 17.91], [0.35, 4.19, 19.98], [-1.9, 1.9, 6.59], [0.01, 7.64, 8.4], [-1.9, 1.92, 10.38], [0.0, 7.65, 12.39], [-1.91, 1.91, 14.3], [-0.0, 7.69, 16.25], [-1.8, 2.11, 18.01], [-0.19, 7.7, 19.96], [-2.12, 3.9, 33.74], [-4.03, 4.86, 34.04], [-4.04, 4.86, 31.81], [-2.13, 3.91, 31.58], [-2.13, 3.91, 29.4], [-4.04, 4.87, 29.4], [-4.03, 4.85, 27.3], [-2.14, 3.91, 26.95], [-2.14, 3.9, 24.69], [-4.04, 4.85, 24.95], [-4.06, 4.93, 22.8], [-2.18, 3.89, 22.21], [-0.21, 7.72, 33.74], [-2.12, 8.68, 34.04], [-2.13, 8.69, 31.81], [-0.22, 7.73, 31.58], [-0.22, 7.73, 29.4], [-2.13, 8.69, 29.4], [-2.13, 8.67, 27.31], [-0.23, 7.73, 26.91], [-0.22, 7.73, 24.67], [-2.13, 8.67, 24.85], [-2.17, 8.81, 22.68], [-0.24, 7.71, 22.44], [-1.16, 1.03, 33.74], [-3.08, 1.99, 34.04], [-3.09, 1.99, 31.81], [-1.17, 1.04, 31.58], [-1.17, 1.04, 29.4], [-3.09, 2.0, 29.4], [-3.11, 1.99, 27.31], [-1.19, 1.05, 26.97], [-1.2, 1.03, 24.71], [-3.12, 1.99, 24.89], [-2.98, 1.98, 22.7], [-1.12, 0.96, 22.34], [-5.94, 5.81, 33.74], [-0.21, 2.94, 34.04], [-0.22, 2.95, 31.81], [-5.96, 5.82, 31.58], [-5.96, 5.82, 29.4], [-0.22, 2.95, 29.4], [-0.24, 2.97, 27.3], [-5.97, 5.82, 27.09], [-5.96, 5.82, 24.81], [-0.22, 2.97, 24.95], [-0.3, 2.87, 22.8], [-5.98, 5.85, 22.56], [0.75, 4.86, 33.74], [-1.16, 5.81, 34.04], [-1.17, 5.82, 31.81], [0.74, 4.86, 31.58], [0.74, 4.87, 29.4], [-1.17, 5.82, 29.4], [-1.18, 5.83, 27.31], [0.74, 4.87, 26.95], [0.72, 4.88, 24.69], [-1.18, 5.83, 24.85], [-1.28, 5.74, 22.67], [0.67, 4.8, 22.38], [-4.03, 9.64, 33.74], [1.71, 6.77, 34.04], [1.7, 6.78, 31.81], [-4.04, 9.64, 31.58], [-4.04, 9.65, 29.4], [1.69, 6.78, 29.4], [1.67, 6.79, 27.31], [-4.06, 9.64, 26.94], [-4.05, 9.64, 24.69], [1.69, 6.78, 24.88], [1.73, 6.68, 22.69], [-4.03, 9.68, 22.19], [-4.99, 2.94, 33.74], [-6.9, 3.9, 34.04], [-6.91, 3.91, 31.81], [-5.0, 2.95, 31.58], [-5.0, 2.95, 29.4], [-6.91, 3.91, 29.4], [-6.95, 3.88, 27.3], [-5.02, 2.95, 26.97], [-5.01, 2.95, 24.71], [-6.95, 3.9, 24.96], [-6.82, 3.9, 22.82], [-4.93, 2.99, 22.34], [-3.08, 6.77, 33.74], [-4.99, 7.73, 34.04], [-5.0, 7.73, 31.81], [-3.09, 6.77, 31.58], [-3.09, 6.78, 29.4], [-5.0, 7.73, 29.4], [-4.99, 7.75, 27.3], [-3.09, 6.77, 26.94], [-3.1, 6.78, 24.69], [-5.01, 7.74, 24.95], [-5.04, 7.78, 22.78], [-3.12, 6.83, 22.37]], "largest_force_eV_per_A": 0.079}, "run_times": ["structure search with the learned potential PET-MAD and D3 (136 atoms): 207 s on 16 vCPUs (AMD EPYC).", "r²SCAN+rVV10 relaxation of a slab in our DFT code, 2 runs (96 to 136 atoms): 149 to 732 s each on 16 vCPUs (AMD EPYC).", "r²SCAN+rVV10 single point of a slab in our DFT code, 2 runs (96 to 136 atoms): 68 to 405 s each on 16 vCPUs (AMD EPYC).", "r²SCAN+rVV10 relaxation of a slab in our DFT code, 5 runs (40 to 136 atoms): 239 to 3,916 s each on 16 vCPUs (AMD EPYC, Intel Xeon).", "r²SCAN+rVV10 single point of a slab in our DFT code, 3 runs (40 to 136 atoms): 88 to 1,084 s each on 16 vCPUs (AMD EPYC)."]}